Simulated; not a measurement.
{"formula": "SrCu2Zn10", "space_group": "Fmmm", "property": "plasma frequency and Fermi velocity", "method": {"name": "r²SCAN", "program": "The DFT code and BoltzTraP2 26.3.1", "known_error": "In our tests on 28 metals, its plasma frequencies missed the measured ones by 13% in the median and were mostly too high, most of all in the magnets Fe and FeSn, at 1.7 and 2.6 times the measured."}, "notes": ["BoltzTraP2 interpolated the bands from 3264 irreducible k-points. The sums over the Fermi surface are at 300 K, without spin–orbit coupling. The plasma frequency is Drude's, unscreened. All electrons are taken to have one mean free path λ, which isn't calculated. Correlations that make electrons heavier are left out."], "values": {"plasma_frequency_eV": 5.79, "rms_fermi_velocity_1e5_m_per_s": 7.18, "resistivity_times_mean_free_path_1e-16_ohm_m2": 11.5, "lowest_plasma_frequency_eV": 5.43, "highest_plasma_frequency_eV": 6.45, "resistivity_times_mean_free_path_along_best_axis_1e-16_ohm_m2": 9.9, "resistivity_times_mean_free_path_along_worst_axis_1e-16_ohm_m2": 12.7}, "structure": {"cell": {"a": 4.97, "b": 12.638, "c": 12.73}, "sites": [["Sr", "4a", 0, 0, 0], ["Cu", "8d", 0.25, 0, 0.25], ["Zn", "8e", 0.25, 0.25, 0], ["Zn", "16m", 0, 0.1119, 0.3818], ["Zn", "16m", 0, 0.1739, 0.1805]], "relaxed_in": "r²SCAN", "starting_structure": "a calculated one from the Alexandria database"}, "ground_state": {"method": "r²SCAN", "program": "dft", "energy_above_hull_meV_per_atom": 71, "magnetic_order": "none"}, "notes_on_the_results": {"notes": ["The plasma frequency is 6.45 eV along a, 5.43 along c and 5.43 along b, with a root mean square of 5.79. On their own k-mesh, these sums have 0.38 states per eV and atom at the Fermi level.", "The resistivity times λ is 9.90 × 10⁻¹⁶ Ω m² along a, 12.4 along b and 12.7 along c, with a harmonic mean of 11.5."]}, "run_times": {"this_property": ["r²SCAN single point with band energies, 11 runs (13 atoms, 256 k-points): from 8 s (bands at 71 k-points) to 37 s (bands at 1,323 k-points) on 16 vCPUs, summing to 4.7 min.", "BoltzTraP2, band interpolation and Boltzmann transport, 4 runs (13 atoms): from 11 s (8 bands, 71 irreducible k-points) to 25 s (8 bands, 1,323 irreducible k-points) on 4 vCPUs (Intel Xeon), summing to 66 s.", "BoltzTraP2, band interpolation and Boltzmann transport (13 atoms, 8 bands, 3,264 irreducible k-points): 43 s on 32 vCPUs (AMD EPYC).", "Together these used 1.7 vCPU-hours."]}}